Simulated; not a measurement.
{"formula": "KUO(PO4)", "space_group": "C2/c", "property": "magnetic ground state among collinear orders", "method": {"name": "r²SCAN+U (U = 1 eV on uranium)", "program": "dft", "known_error": "On oxides and halides of Ce and uranium we have tested it on only two measured magnets, which are too few to give its error."}, "notes": ["The moments are spins alone, and a site's is that within a sphere whose radius is about 0.4 of its atom's shortest bond.", "The values with spin–orbit coupling rest on a further run, with no atom moved and the spins started along c. All the others leave it out. A small change in an actinide's spin doesn't show that the coupling matters little.", "The moments on uranium are the spins alone, without the orbital moment, which opposes the spin and is usually as large or larger. The real moments on uranium, and their order, may be quite different, or they may vanish.", "In our tests on UO₂, CeO₂ and CeF₃, the gap in r²SCAN+U was about 1 to 3 eV too narrow (against the measured gaps in Chen and Kaltsoyannis, J. Phys. Chem. C 126, 11426, 2022; Lukens et al., Chemical Science, 2023; and Itoh et al., Journal of Luminescence, 2009).", "With spin–orbit coupling a gap in r²SCAN+U is usually too narrow, so it needn't be nearer the real one than the gap without."], "caution": "Some of these results are doubtful; see the notes after them.", "values": {"magnetic_order": "antiferromagnetic", "kind_of_order_is_decided_in_this_method": true, "net_moment_μB_per_formula_unit": 0.0, "site_moments_μB": {"U": [1.62, -1.62]}, "with_spin_orbit": {"sizes_of_spin_moments_μB": {"U": 1.55}}, "without_it_on_the_same_k_points": {"sizes_of_spin_moments_μB": {"U": 1.62}}, "list_of_orders": [{"order": "spins opposed in all of the U–U pairs at 3.96 Å and half at 6.02 Å", "energy_meV_per_magnetic_atom": -6.6}, {"order": "spins opposed in all of the U–U pairs at 3.96 Å and all at 6.02 Å", "energy_meV_per_magnetic_atom": -6.6}, {"order": "the ground state's order (spins opposed in all of the U–U pairs at 3.96 Å and none at 6.02 Å)", "energy_meV_per_magnetic_atom": -6.5}, {"order": "spins opposed in half of the U–U pairs at 3.96 Å and all at 6.02 Å", "energy_meV_per_magnetic_atom": -3.3}, {"order": "parallel spins", "energy_meV_per_magnetic_atom": 0}]}, "structure": {"cell": {"a": 7.229, "b": 9.626, "c": 7.91, "beta": 114.01}, "sites": [["K", "4e", 0, 0.3395, 0.25], ["U", "4a", 0, 0, 0], ["P", "4e", 0, 0.6845, 0.25], ["O", "4e", 0, 0.074, 0.25], ["O", "8f", 0.0861, 0.2224, 0.6389], ["O", "8f", 0.1678, 0.4104, 0.8849]], "relaxed_in": "r²SCAN+U (U = 1 eV on uranium)", "starting_structure": "a calculated one from the Alexandria database"}, "ground_state": {"method": "r²SCAN+U", "program": "dft", "energy_above_hull_meV_per_atom": 39}, "notes_on_the_results": {"notes": ["By their coarse meshes of k-points, the list's energies can be several meV off.", "Spins are opposed in all of the U–U pairs at 3.96 Å. The spins form alternating (001) layers, 3.6 Å apart. The pairs that O bridges at over 140° are U–O–U at 3.96 Å (140°), all opposed.", "This is the lowest state found from nine collinear starts. The list's distances and energies, per U, are from rougher runs with fewer k-points, on the structure relaxed from parallel spins. With the full k-points, and relaxed only where that promised a gain, this state lies 6.5 meV per U below parallel spins. Relaxing this order promised next to no gain, so its structure is the one to which the parallel start relaxed. The order that is lowest in the list has no final run to set against this one, so the pattern of the opposed spins is in doubt. The list leaves out further states, from −3.3 up.", "The electrons with a U may settle in several states, and this is the lowest that a search found in this cell."]}}